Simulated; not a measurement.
{"formula": "Ba3P2Se8", "space_group": "P2_1/c", "property": "electric field gradients and quadrupole couplings", "method": {"name": "r²SCAN+rVV10", "program": "dft", "known_error": "In our tests on 74 crystals, 83 quadrupole couplings of various elements lay typically 10% from the measured ones, and within 25% four times in five, though small ones can be far off."}, "notes": ["The gradients are for atoms at rest. Vzz is the tensor's principal value of largest size. A coupling is the size of eQVzz/h, for the isotope's tabulated quadrupole moment Q (Stone, IAEA, INDC(NDS)-0833, 2021). A site's number counts its element's sites in the structure's order.", "The remaining notes are on the crystal's structure and ground state.", "The gap in r²SCAN+rVV10 is typically 20 to 30% too narrow, by our tests."], "caution": "The crystal's structure or ground state is in some doubt; see the notes after the results.", "structure": {"cell": {"a": 18.019, "b": 6.888, "c": 12.241, "beta": 89.69}, "sites": [["Ba", "4e", 0.0783, 0.0083, 0.1478], ["Ba", "4e", 0.2545, 0.0682, 0.4719], ["Ba", "4e", 0.4231, 0.516, 0.3271], ["P", "4e", 0.1389, 0.5459, 0.3326], ["P", "4e", 0.3619, 0.0206, 0.1673], ["Se", "4e", 0.0695, 0.716, 0.8975], ["Se", "4e", 0.0908, 0.2309, 0.8927], ["Se", "4e", 0.1248, 0.5472, 0.1537], ["Se", "4e", 0.2486, 0.5856, 0.409], ["Se", "4e", 0.2513, 0.1429, 0.2005], ["Se", "4e", 0.3781, 0.7345, 0.0913], ["Se", "4e", 0.4199, 0.0098, 0.326], ["Se", "4e", 0.421, 0.2345, 0.0646]], "relaxed_in": "r²SCAN+rVV10", "starting_structure": "a calculated one from the Materials Project"}, "values": {"sites": {"Ba1": {"Vzz_1e21_V_per_m2": -5.52, "asymmetry": 0.48, "Vzz_axis": "at 22° to its shortest bond (to Se)", "isotope": "137Ba", "quadrupole_coupling_size_MHz": 31.5, "highest_NQR_line_MHz": 16.3}, "Ba2": {"Vzz_1e21_V_per_m2": 2.62, "asymmetry": 0.63, "Vzz_axis": "at 56° to its shortest bond (to Se)", "isotope": "137Ba", "quadrupole_coupling_size_MHz": 15.0, "highest_NQR_line_MHz": 7.96}, "Ba3": {"Vzz_1e21_V_per_m2": -4.1, "asymmetry": 0.55, "Vzz_axis": "towards a neighbouring Se", "isotope": "137Ba", "quadrupole_coupling_size_MHz": 23.4, "highest_NQR_line_MHz": 12.3}, "P1": {"Vzz_1e21_V_per_m2": 0.41, "asymmetry": 0.37}, "P2": {"Vzz_1e21_V_per_m2": 0.51, "asymmetry": 0.51}, "Se1": {"Vzz_1e21_V_per_m2": 43.8, "asymmetry": 0.06}, "Se2": {"Vzz_1e21_V_per_m2": 43.2, "asymmetry": 0.02}, "Se3": {"Vzz_1e21_V_per_m2": 46.8, "asymmetry": 0.02}, "Se4": {"Vzz_1e21_V_per_m2": 47.0, "asymmetry": 0.06}, "Se5": {"Vzz_1e21_V_per_m2": 46.9, "asymmetry": 0.02}, "Se6": {"Vzz_1e21_V_per_m2": 46.2, "asymmetry": 0.01}, "Se7": {"Vzz_1e21_V_per_m2": 43.1, "asymmetry": 0.02}, "Se8": {"Vzz_1e21_V_per_m2": 43.1, "asymmetry": 0.06}}}, "ground_state": {"method": "r²SCAN+rVV10", "program": "dft", "energy_above_hull_meV_per_atom": 7, "magnetic_order": "none"}, "notes_on_the_results": {"notes": ["The remaining notes are on the crystal's structure and ground state.", "Learned potentials relaxed some other structures of this formula and put them higher, and DFT didn't calculate them, so one may still be lower."]}, "run_times": {"this_property": ["r²SCAN+rVV10 single point with electric field gradients (52 atoms, 30 k-points): 79 s on 16 vCPUs (AMD EPYC)."]}}